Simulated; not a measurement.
{"material": "Hf0.5Zr0.5O2 with La on 6.25% of the cation sites and F on 3.12% of the anion sites, stress-free", "wanted": "its permittivity, stiffness and piezoelectric constants", "series": ["Hf0.5Zr0.5O2 with 2 X on cation sites and 2 F on anion sites, in a cell of 32 formula units, stress-free: the element X changes", "Hf0.5Zr0.5O2 with n La on cation sites and n F on anion sites, in a cell of 32 formula units, stress-free: the number n changes", "Fluorite oxides with 2 La on cation sites and 2 F on anion sites, in a cell of 32 formula units, stress-free: the host changes", "Hf0.5Zr0.5O2 with 2 La on cation sites and 2 X on anion sites, in a cell of 32 formula units, stress-free: the element X changes"], "method": "Plane-wave PAW DFT in our DFT code, at 0 K, in a neutral periodic cell of 32 formula units, Hf15Zr15La2O62F2, with a smooth cutoff centred at 570 eV (510 in HSE06). Structures were searched with the learned potential PET-MAD, and relaxed on the forces of r²SCAN+rVV10. The cations are in one fixed quasi-random arrangement. Vacancies and guest anions are on the lowest sites that a search of each stress-free phase found. The search for the tetragonal phase leans against forms in which Hf and Zr lose their eighth bond, so such a form can lie lower. The cell's edges are relaxed and its angles held, but for the monoclinic one. Values in r²SCAN, PBEsol, LDA and HSE06 are each relaxed again in that functional, on its own lattice. Gaps are between the last filled and the first empty level on four k-points that include Γ, after a search for lower electronic states. Optical permittivities and Born charges are by perturbation theory, on k-points that our DFT code refines. The ions' harmonic response, the stiffness and the Berry phases are by finite differences on the k-point (¼, ¼, ¼), and in HSE06 on those four points.", "definitions": "Permittivities are relative and at fixed strain, stiffnesses are at fixed field, and piezoelectric constants are the proper ones. All are those of one domain, with no part from moving walls, hopping defects or a change of phase. Axes 1, 2 and 3 are x, y and z, which lie along or near each cell's a, b and c. In the polar phase a is the long axis, and c points along the polarisation as counted from the fluorite structure. The tetragonal phase has a cell like the fluorite's, and its fourfold axis is that of its largest shift, which is usually a. d33f is along c, with the plane across it clamped. A mean is a third of the trace. The effective polar frequency is that at which one vibration with all the Born charges' strength would give the ions' part of the permittivity. The shifts are means along axis 3, for a field or a strain along it, and linearity is tested only there. Coordinations are Hoppe's effective ones.", "known_errors": ["Mean errors of r²SCAN+rVV10 against measurements at room temperature, with marks that were set beforehand: monoclinic and polar fluorites' static permittivity, 17% on 4 values (mark 25%); bulk yttria-stabilised zirconia's static permittivity, 21% on 4 values (mark 20%) and 44% on 1 change with doping, which misses; doped tetragonal and cubic films' static permittivity, 41% on 6 values (mark 25%), which misses; yttria-stabilised zirconia's optical permittivity, 9% on 1 value (mark 10%).", "For HfO2 and its alloys alone, the sizes were off by these amounts: static permittivity −31 to +145% (8 values).", "For ZrO2 and its alloys alone, the sizes were off by these amounts: static permittivity −11 to +27% (6 values); optical permittivity +9% (1 value).", "Laboratories differ by up to about half on these permittivities. Stiffnesses, piezoelectric constants, strained films and uncompensated vacancies weren't checked against measurements.", "Against denser k-meshes, in one or two doped cells, the semilocal permittivities, stiffnesses and e33 moved by 0.2% at most, and the shears' e by under 2%, but the one k-point splits tetragonal HfO2's two equal principal values by up to 6%.", "In 16 polar cells VASP, along our DFT code's patterns of shifts, differed on average by 2.9% in the ions' part of ε33, 3.7% in e33 and 0.6% in C33.", "In 3 doped hafnias, the standard deviation between two or three quasi-random arrangements was 0 to 2% in the monoclinic phase's mean static permittivity, 1 to 5% in the polar one's, 18 to 39% in the tetragonal one's and 7 to 43% in e33.", "In 5 doped zirconias, the standard deviation between two or three quasi-random arrangements was 0 to 1% in the monoclinic phase's mean static permittivity, 1 to 10% in the polar one's, 2 to 7% in the tetragonal one's and 3 to 32% in e33."], "doubts": ["Some of these results are doubtful; see the notes after them."], "phases": {"polar orthorhombic (Pca2₁)": {"mean_static_permittivity": {"r²SCAN+rVV10": 23.6, "r²SCAN": 24.4, "PBEsol": 24.9, "LDA": 23.4, "HSE06": 23.5}, "static_permittivity_11_22_33": {"r²SCAN+rVV10": [20.2, 25.2, 25.3], "r²SCAN": [20.7, 26.3, 26.2], "PBEsol": [21.4, 27.2, 26.3], "LDA": [20.2, 25.4, 24.7], "HSE06": [19.9, 25.3, 25.4]}, "mean_optical_permittivity": {"r²SCAN+rVV10": 4.8, "r²SCAN": 4.78, "PBEsol": 5.22, "LDA": 5.23, "HSE06": 4.47}, "e33_C_per_m2": {"r²SCAN+rVV10": -1.55, "r²SCAN": -1.41, "PBEsol": -1.44, "LDA": -1.62, "HSE06": -1.37}, "e31_C_per_m2": {"r²SCAN+rVV10": -1.69, "r²SCAN": -2.01, "PBEsol": -1.6, "LDA": -1.24, "HSE06": -2.08}, "e32_C_per_m2": {"r²SCAN+rVV10": -1.49, "r²SCAN": -1.51, "PBEsol": -1.41, "LDA": -1.34, "HSE06": -1.46}, "e15_C_per_m2": {"r²SCAN+rVV10": -0.25, "r²SCAN": -0.33, "PBEsol": -0.25, "LDA": -0.15, "HSE06": -0.36}, "e24_C_per_m2": {"r²SCAN+rVV10": 0.72, "r²SCAN": 0.71, "PBEsol": 0.76, "LDA": 0.79, "HSE06": 0.61}, "d33_pm_per_V": {"r²SCAN+rVV10": -2.7, "r²SCAN": -2.0, "PBEsol": -2.5, "LDA": -3.3, "HSE06": -1.8}, "d31_pm_per_V": {"r²SCAN+rVV10": -3.2, "r²SCAN": -4.9, "PBEsol": -3.2, "LDA": -1.4, "HSE06": -5.5}, "d32_pm_per_V": {"r²SCAN+rVV10": -1.7, "r²SCAN": -1.6, "PBEsol": -1.7, "LDA": -1.6, "HSE06": -1.3}, "d15_pm_per_V": {"r²SCAN+rVV10": -3.1, "r²SCAN": -4.4, "PBEsol": -3.3, "LDA": -1.8, "HSE06": -4.9}, "d24_pm_per_V": {"r²SCAN+rVV10": 8.5, "r²SCAN": 8.5, "PBEsol": 9.6, "LDA": 9.5, "HSE06": 7.1}, "d33f_pm_per_V": {"r²SCAN+rVV10": -4.28, "r²SCAN": -3.85, "PBEsol": -4.08, "LDA": -4.44, "HSE06": -3.62}, "C11_C22_C33_GPa": {"r²SCAN+rVV10": [350, 381, 372], "r²SCAN": [322, 377, 374], "PBEsol": [338, 368, 361], "LDA": [377, 388, 373], "HSE06": [314, 387, 385]}, "C23_C13_C12_GPa": {"r²SCAN+rVV10": [132, 110, 144], "r²SCAN": [130, 100, 130], "PBEsol": [131, 111, 141], "LDA": [141, 128, 161], "HSE06": [132, 95, 127]}, "C44_C55_C66_GPa": {"r²SCAN+rVV10": [86, 82, 118], "r²SCAN": [84, 75, 112], "PBEsol": [80, 76, 112], "LDA": [85, 85, 121], "HSE06": [87, 73, 112]}, "Hill_bulk_and_shear_moduli_GPa": {"r²SCAN+rVV10": [208, 103], "r²SCAN": [198, 100], "PBEsol": [203, 97], "LDA": [222, 104], "HSE06": [198, 101]}, "gap_eV": {"r²SCAN+rVV10": 4.53, "r²SCAN": 4.54, "PBEsol": 3.99, "LDA": 4.0, "HSE06": 5.72}, "lattice_constants_A": {"r²SCAN+rVV10": [5.289, 5.084, 5.11], "r²SCAN": [5.308, 5.094, 5.126], "PBEsol": [5.279, 5.078, 5.103], "LDA": [5.231, 5.04, 5.061], "HSE06": [5.3, 5.089, 5.119]}, "what_explains_them_in_r²SCAN+rVV10": {"volume_per_cation_site_A3": 34.35, "density_g_per_cm3": 8.087, "by_element": {"La": {"coordination": 6.9, "bond_A": 2.371, "bader_charge_e": 2.17, "mean_born_charge_e": 4.35, "shift_against_O_pm_per_MV_per_cm": 1.13, "shift_against_O_pm_per_percent_of_strain": -2.28}, "Hf": {"coordination": 6.7, "bond_A": 2.136, "bader_charge_e": 2.73, "mean_born_charge_e": 5.22, "shift_against_O_pm_per_MV_per_cm": 0.82, "shift_against_O_pm_per_percent_of_strain": -1.05}, "Zr": {"coordination": 6.6, "bond_A": 2.145, "bader_charge_e": 2.69, "mean_born_charge_e": 5.3, "shift_against_O_pm_per_MV_per_cm": 0.86, "shift_against_O_pm_per_percent_of_strain": -1.07}, "O": {"coordination": 3.3, "bond_A": 2.145, "bader_charge_e": -1.35, "mean_born_charge_e": -2.63}, "F": {"coordination": 2.8, "bond_A": 2.207, "bader_charge_e": -0.81, "mean_born_charge_e": -1.59, "shift_against_O_pm_per_MV_per_cm": -0.42, "shift_against_O_pm_per_percent_of_strain": 1.42}}, "largest_shear_stress_that_the_held_shape_leaves_GPa": 1.1, "anions'_mean_polar_shift_A": 0.277, "vacancies'_and_guest_anions'_sites": [{"what": "F", "bonded_sites": ["Hf", "La", "Zr"], "nearest_dopant_A": 2.2}, {"what": "F", "bonded_sites": ["Hf", "La", "Zr"], "nearest_dopant_A": 2.0}], "effective_polar_frequency_per_cm": 295, "ions'_part_of_the_permittivity_33": {"linear": 20.5, "between fields of ±1 MV/cm": 20.6}, "with_the_ions_clamped": {"e33_C_per_m2": 0.6, "C33_GPa": 425}, "ions'_part_of_e33_C_per_m2": {"linear": -2.15, "between strains of ±0.5%": -2.15}}}, "tetragonal (P4₂/nmc)": {"mean_static_permittivity": {"r²SCAN+rVV10": 54.1, "r²SCAN": 43.9, "PBEsol": 57.1, "LDA": 41.3, "HSE06": 48.7}, "static_permittivity's_principal_values": {"r²SCAN+rVV10": [20.1, 66.8, 75.5], "r²SCAN": [20.1, 46.0, 65.5], "PBEsol": [21.6, 68.6, 81.1], "LDA": [22.9, 45.1, 56.0], "HSE06": [19.7, 52.7, 73.7]}, "mean_optical_permittivity": {"r²SCAN+rVV10": 4.84, "r²SCAN": 4.77, "PBEsol": 5.27, "LDA": 5.3, "HSE06": 4.49}, "Hill_bulk_and_shear_moduli_GPa": {"r²SCAN+rVV10": [189, 56]}, "gap_eV": {"r²SCAN+rVV10": 4.75, "r²SCAN": 4.7, "PBEsol": 4.21, "LDA": 4.17, "HSE06": 5.9}, "lattice_constants_A": {"r²SCAN+rVV10": [5.219, 5.103, 5.122], "r²SCAN": [5.261, 5.132, 5.144], "PBEsol": [5.203, 5.095, 5.113], "LDA": [5.133, 5.054, 5.077], "HSE06": [5.239, 5.116, 5.127]}, "share_of_Hf_and_Zr_with_eight_bonds_of_those_that_vacancies_allow": {"r²SCAN+rVV10": 0.83, "r²SCAN": 0.4, "PBEsol": 0.83, "LDA": 0.9, "HSE06": 0.57}, "what_explains_them_in_r²SCAN+rVV10": {"volume_per_cation_site_A3": 34.1, "density_g_per_cm3": 8.146, "by_element": {"La": {"coordination": 7.8, "bond_A": 2.417, "bader_charge_e": 2.15, "mean_born_charge_e": 4.21, "shift_against_O_pm_per_MV_per_cm": 1.8}, "Hf": {"coordination": 6.6, "bond_A": 2.138, "bader_charge_e": 2.74, "mean_born_charge_e": 5.28, "shift_against_O_pm_per_MV_per_cm": 2.85}, "Zr": {"coordination": 6.6, "bond_A": 2.151, "bader_charge_e": 2.7, "mean_born_charge_e": 5.37, "shift_against_O_pm_per_MV_per_cm": 2.66}, "O": {"coordination": 3.3, "bond_A": 2.154, "bader_charge_e": -1.36, "mean_born_charge_e": -2.66}, "F": {"coordination": 2.6, "bond_A": 2.218, "bader_charge_e": -0.81, "mean_born_charge_e": -1.57, "shift_against_O_pm_per_MV_per_cm": -0.19}}, "largest_shear_stress_that_the_held_shape_leaves_GPa": 0.6, "anions'_mean_tetragonal_shift_along_a_b_c_A": [0.25, 0.0, 0.08], "vacancies'_and_guest_anions'_sites": [{"what": "F", "bonded_sites": ["Hf", "Hf", "Zr", "Zr"], "nearest_dopant_A": 4.2}, {"what": "F", "bonded_sites": ["Hf", "Hf", "Hf", "Zr"], "nearest_dopant_A": 4.2}], "effective_polar_frequency_per_cm": 183, "ions'_part_of_the_permittivity_33": {"linear": 62.9, "between fields of ±1 MV/cm": 65.1}}}, "monoclinic (P2₁/c)": {"mean_static_permittivity": {"r²SCAN+rVV10": 19.3, "r²SCAN": 19.9, "PBEsol": 20.1, "LDA": 18.9, "HSE06": 19.2}, "static_permittivity's_principal_values": {"r²SCAN+rVV10": [16.0, 19.9, 21.9], "r²SCAN": [16.6, 20.4, 22.6], "PBEsol": [16.8, 20.7, 22.9], "LDA": [15.8, 19.5, 21.6], "HSE06": [16.3, 19.6, 21.7]}, "mean_optical_permittivity": {"r²SCAN+rVV10": 4.65, "r²SCAN": 4.61, "PBEsol": 5.03, "LDA": 5.05, "HSE06": 4.31}, "Hill_bulk_and_shear_moduli_GPa": {"r²SCAN+rVV10": [159, 85]}, "gap_eV": {"r²SCAN+rVV10": 4.38, "r²SCAN": 4.42, "PBEsol": 3.83, "LDA": 3.82, "HSE06": 5.59}, "lattice_constants_A": {"r²SCAN+rVV10": [5.317, 5.166, 5.235], "r²SCAN": [5.363, 5.191, 5.226], "PBEsol": [5.325, 5.167, 5.221], "LDA": [5.261, 5.12, 5.19], "HSE06": [5.363, 5.195, 5.209]}, "what_explains_them_in_r²SCAN+rVV10": {"angles_deg": [90.0, 90.0, 98.8], "volume_per_cation_site_A3": 35.53, "density_g_per_cm3": 7.82, "by_element": {"La": {"coordination": 6.7, "bond_A": 2.352, "bader_charge_e": 2.16, "mean_born_charge_e": 4.35, "shift_against_O_pm_per_MV_per_cm": 0.64}, "Hf": {"coordination": 6.6, "bond_A": 2.129, "bader_charge_e": 2.72, "mean_born_charge_e": 5.17, "shift_against_O_pm_per_MV_per_cm": 0.57}, "Zr": {"coordination": 6.7, "bond_A": 2.144, "bader_charge_e": 2.68, "mean_born_charge_e": 5.23, "shift_against_O_pm_per_MV_per_cm": 0.6}, "O": {"coordination": 3.4, "bond_A": 2.142, "bader_charge_e": -1.35, "mean_born_charge_e": -2.61}, "F": {"coordination": 2.7, "bond_A": 2.222, "bader_charge_e": -0.8, "mean_born_charge_e": -1.56, "shift_against_O_pm_per_MV_per_cm": -0.22}}, "largest_shear_stress_that_the_held_shape_leaves_GPa": 0.6, "vacancies'_and_guest_anions'_sites": [{"what": "F", "bonded_sites": ["La", "Zr", "Zr"], "nearest_dopant_A": 2.1}, {"what": "F", "bonded_sites": ["Hf", "La", "Zr"], "nearest_dopant_A": 2.0}], "effective_polar_frequency_per_cm": 330, "ions'_part_of_the_permittivity_33": {"linear": 15.4, "between fields of ±1 MV/cm": 15.4}}}}, "changes": {"from": "Hf0.5Zr0.5O2, stress-free", "the polar phase's mean static permittivity": {"r²SCAN+rVV10": 0.7, "r²SCAN": 0.8, "PBEsol": 0.7, "LDA": 0.7, "HSE06": 0.8, "methods_agree_on_the_sign": "yes"}, "the polar phase's e33, in C/m²": {"r²SCAN+rVV10": -0.03, "r²SCAN": -0.04, "PBEsol": 0.0, "LDA": -0.01, "HSE06": -0.02, "methods_agree_on_the_sign": "too close to tell"}, "the polar phase's d33 with its plane clamped, in pm/V": {"r²SCAN+rVV10": -0.4, "r²SCAN": -0.37, "PBEsol": -0.26, "LDA": -0.28, "HSE06": -0.3, "methods_agree_on_the_sign": "yes"}, "the tetragonal phase's mean static permittivity": {"r²SCAN+rVV10": -6.1, "r²SCAN": -33.4, "PBEsol": -6.3, "LDA": -4.9, "HSE06": -14.2, "methods_agree_on_the_sign": "yes"}, "the monoclinic phase's mean static permittivity": {"r²SCAN+rVV10": 0.8, "r²SCAN": 1.1, "PBEsol": 0.7, "LDA": 0.4, "HSE06": 1.1, "methods_agree_on_the_sign": "yes"}}, "r²SCAN+rVV10_structure_of_the_polar_phase": {"cell_A": [[10.578, 0.0, 0.0], [0.0, 10.168, 0.0], [0.0, 0.0, 10.22]], "fractional_positions": {"La": "0.9944 0.0006 0.0005; 0.7607 0.4897 0.7454", "Hf": "0.9848 0.9891 0.5005; 0.0186 0.7571 0.2495; 0.9853 0.4913 0.4928; 0.0241 0.2703 0.7452; 0.7342 0.7560 0.4940; 0.7345 0.2527 0.4960; 0.5043 0.7629 0.7491; 0.5146 0.7574 0.2475; 0.4844 0.4903 0.0033; 0.4858 0.4873 0.5014; 0.5137 0.2531 0.7506; 0.2665 0.9901 0.2516; 0.2370 0.7542 0.9994; 0.2336 0.7563 0.4987; 0.2349 0.2654 0.0050", "Zr": "0.0183 0.7545 0.7462; 0.9874 0.4919 0.0034; 0.0158 0.2617 0.2545; 0.7515 0.9851 0.7409; 0.7659 0.9913 0.2561; 0.7371 0.7681 0.0120; 0.7653 0.4922 0.2489; 0.7336 0.2591 0.0031; 0.4815 0.9946 0.0020; 0.4823 0.9897 0.4982; 0.5145 0.2586 0.2506; 0.2613 0.9910 0.7510; 0.2706 0.4912 0.7504; 0.2684 0.4934 0.2539; 0.2354 0.2539 0.4995", "O": "0.8529 0.8595 0.8690; 0.8836 0.8531 0.6236; 0.8685 0.8543 0.3779; 0.8767 0.8467 0.1347; 0.9447 0.5941 0.8266; 0.8257 0.5929 0.5452; 0.9394 0.5857 0.3095; 0.8132 0.5890 0.0599; 0.8827 0.3333 0.8799; 0.8917 0.3487 0.6145; 0.8631 0.3563 0.3739; 0.8833 0.3618 0.1280; 0.8134 0.0827 0.5605; 0.9351 0.0900 0.3218; 0.8062 0.0982 0.0845; 0.6062 0.8947 0.8738; 0.6297 0.8812 0.6243; 0.6138 0.8896 0.3761; 0.6318 0.8980 0.1284; 0.5777 0.6449 0.5843; 0.6848 0.6632 0.3158; 0.5686 0.6593 0.0711; 0.6055 0.3810 0.8813; 0.6245 0.3738 0.6146; 0.6164 0.3943 0.3727; 0.6323 0.3954 0.1257; 0.6855 0.1545 0.8227; 0.5707 0.1428 0.5805; 0.6782 0.1573 0.3253; 0.5614 0.1612 0.0727; 0.3642 0.8549 0.8736; 0.3818 0.8531 0.6232; 0.3637 0.8533 0.3730; 0.3873 0.8572 0.1240; 0.4432 0.5896 0.8238; 0.3232 0.5912 0.5705; 0.4374 0.5916 0.3242; 0.3220 0.5926 0.0737; 0.3649 0.3560 0.8754; 0.3851 0.3522 0.6255; 0.3675 0.3561 0.3762; 0.3833 0.3568 0.1257; 0.4259 0.0915 0.8224; 0.3174 0.0888 0.5732; 0.4319 0.0898 0.3228; 0.3112 0.0912 0.0730; 0.1238 0.8805 0.8651; 0.1346 0.8923 0.6198; 0.1152 0.8926 0.3751; 0.1458 0.8820 0.1322; 0.1920 0.6547 0.8211; 0.0722 0.6543 0.5703; 0.1835 0.6576 0.3246; 0.0680 0.6628 0.0692; 0.1226 0.3957 0.8755; 0.1365 0.3924 0.6263; 0.1184 0.3923 0.3772; 0.1381 0.4073 0.1273; 0.1683 0.1507 0.8337; 0.0706 0.1550 0.5740; 0.1839 0.1562 0.3245; 0.0728 0.1851 0.0825", "F": "0.9300 0.0889 0.7836; 0.6773 0.6798 0.8291"}}, "notes_on_the_results": {"doubts": ["In r²SCAN and HSE06 the tetragonal cell has distorted with the cell's own period, and only 40 to 57% of the Hf and Zr that could have eight bonds keep them. That can halve its permittivity. The other methods are in a less distorted form."]}, "run_times": ["one phase's search with PET-MAD, and its r²SCAN+rVV10 relaxations in our DFT code, 6 runs (96 atoms): 670 to 5,680 s each on 8 vCPUs (AMD EPYC, AMD EPYC 9755, Intel Xeon).", "r²SCAN+rVV10 relaxations and responses to fields and strains, for 3 phases, in our DFT code (96 atoms): 11,318 s on 8 vCPUs (AMD EPYC 9755).", "the phases relaxed again in r²SCAN, in our DFT code, with steps from PET-MAD (96 atoms): 466 s on 8 vCPUs (Intel Xeon).", "r²SCAN relaxations and responses to fields and strains, for 3 phases, in our DFT code (96 atoms): 3,465 s on 16 vCPUs (Intel Xeon).", "the phases relaxed again in PBEsol, in our DFT code, with steps from PET-MAD (96 atoms): 116 s on 8 vCPUs (AMD EPYC).", "PBEsol relaxations and responses to fields and strains, for 3 phases, in our DFT code (96 atoms): 2,486 s on 16 vCPUs (Intel Xeon).", "the phases relaxed again in LDA, in our DFT code, with steps from PET-MAD (96 atoms): 1,262 s on 8 vCPUs (Intel Xeon).", "LDA relaxations and responses to fields and strains, for 3 phases, in our DFT code (96 atoms): 1,411 s on 16 vCPUs (Intel Xeon).", "HSE06 relaxations and responses to fields and strains, for 3 phases, in our DFT code (96 atoms): 22,481 s on 16 vCPUs (Intel Xeon)."]}